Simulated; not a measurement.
{"conductor": "TiN (rock salt)", "space_group": "Fm-3m (225)", "shape": "a free-standing (100) film", "atoms_in_the_bare_cut's_repeat": "Ti3N3", "cover_on_the_upper_face": "O", "nominal_thickness_nm_at_r²SCAN's_lattice": 0.64, "series": ["The (100) films of TiN (rock salt), with O on the upper face", "Covers on the 0.64 nm (100) film of TiN (rock salt)"], "about": "The ballistic conductance counts the channels that are open along the current, with the atoms at rest. It's the most that this perfect periodic structure could pass, with ideal contacts, and isn't a resistivity: a real line conducts far less once it's longer than a mean free path, and roughness can scatter its surface's states most.", "method": "Plane-wave PAW DFT in VASP, in r²SCAN, PBEsol and RPBE, at 450 eV, with the datasets N, O and Ti_pv, about 13 Å of vacuum and no dipole correction. The structure is r²SCAN's, and in PBEsol and RPBE it's scaled evenly to that method's own bulk volume, without being relaxed again. The self-consistent run, which gives the work function, has a Gaussian smearing of 0.06 eV, and k-points that span 60 Å or more. In its fixed potential we took the bands and their slopes at 538 k-points in r²SCAN, on a mesh that is 3 times as fine near the Fermi level. Our own script then continued each level linearly across its cell of that mesh, found the chemical potential at 300 K, and averaged the number of open channels over the electrons' energies. The bulk's values are calculated likewise, along the same direction. The nominal thickness is that of a layer that holds the conductor's atoms at the bulk's mean volume for an atom. The adsorption energy is over the bare film and half of a molecule of O2, at 0 K and with no zero-point energy, so a negative one binds. 1 fΩ m² is 10⁻¹⁵ Ω m², and one quantum is 77.5 µS.", "structure_found_by": "It's a flat cut through the crystal. It keeps r²SCAN's bulk lattice along its plane, in the shortest repeat. PBEsol relaxed all its atoms, both as cut and from a shaken start with no symmetry. The shaken one ended no lower, to within 4 meV, so r²SCAN then relaxed the other. Longer repeats and other packings weren't searched, so it needn't be the lowest form, and a real film might reconstruct or break up. One O atom in each 2 of those repeats was then set on the upper face at 6 places in turn, and the whole film was shaken and relaxed in PBEsol. Those ended up to 1.65 eV apart, and r²SCAN relaxed the lowest, in any symmetry that it nearly had and that cost it no energy. Other coverages, other orders and starts beneath the face weren't tried. The cover has one atom in every 2 repeats of the bare film, or 5.6 per nm². It's perfectly ordered, so it changes the bands but scatters nothing. Its atoms lie 4.2 Å apart, in rows that are 4.2 Å apart and run at 45° to [011] and 0° to [001]. r²SCAN's relaxation has 0.1 eV of smearing, and k-points that span 40 Å or more. With those it also tried a start with parallel moments and one with mixed signs. No moment of 0.1 μB stayed that lowers the cell by 3 meV, so the final runs start with no spin.", "tests": "Our sums gave free electrons' exact conductance within 1% in one, two and three dimensions, but they can miscount at a node or a small gap, usually upwards, unless the mesh there is very fine. Several metals' bulk conductances are within about 1% of those that a second code, our DFT code, gave by another method, and CoSi's and CuAl2's within 3%. A finer mesh moved most tested bulks' by at most about 1%. In seven films, of Cu, Ru, Mo, NiAl, MoP, CoSi and NbAs, a cutoff of 600 eV, 5 Å more vacuum, denser k-points or a finer mesh for the bands moved r²SCAN's conductance by at most 1.1%, its excess energy by 0.4% and its work function by 0.03 eV (0.7%). ", "lab_check": "The conductance hasn't been checked against measurements. The work functions missed our check, on 24 clean faces of ten elements, in films of 1.5 nm or more, against Derry, Kern and Worth's recommended values (as arXiv:1902.07811 quotes them). On average r²SCAN's were 0.28 eV (5.9%) off, PBEsol's 0.20 eV (4.2%) and RPBE's 0.41 eV (8.7%), mostly too low, where our mark was 5%. Their changes between faces were 38 to 43% off, against a mark of 35%, though about 89% had the right sign.", "doubts": ["Some of these results are doubtful; see the notes after them."], "results": {"r²SCAN": {"ballistic_conductance_along": {"[011]": {"in_quanta_of_2e2_over_h_per_nm_of_width": 6.41, "per_area_of_the_cross_section_per_fOhm_m2": 0.782, "the_bulk's_per_fOhm_m2": 1.26, "over_the_bulk's": 0.623, "over_the_bare_film's": 0.666, "quanta_with_the_chemical_potential_shifted_by_eV": {"-0.2": 5.81, "-0.1": 6.16, "+0.1": 6.42, "+0.2": 6.55}, "conductivity_over_the_bulk's_if_all_states_had_one_lifetime": 0.507}, "[001]": {"in_quanta_of_2e2_over_h_per_nm_of_width": 5.95, "per_area_of_the_cross_section_per_fOhm_m2": 0.726, "the_bulk's_per_fOhm_m2": 1.13, "over_the_bulk's": 0.645, "over_the_bare_film's": 0.677, "quanta_with_the_chemical_potential_shifted_by_eV": {"-0.2": 5.3, "-0.1": 5.73, "+0.1": 5.9, "+0.2": 5.99}, "conductivity_over_the_bulk's_if_all_states_had_one_lifetime": 0.507}}, "density_of_states_at_the_chemical_potential_per_eV_and_atom_of_the_conductor": 0.364, "the_bulk's_density_of_states": 0.409, "mean_of_the_two_faces'_work_functions_eV": 4.86, "adsorption_energy_eV_per_atom": -2.81}, "PBEsol": {"lengths_scaled_by": 0.9933, "ballistic_conductance_along": {"[011]": {"in_quanta_of_2e2_over_h_per_nm_of_width": 6.47, "per_area_of_the_cross_section_per_fOhm_m2": 0.795, "the_bulk's_per_fOhm_m2": 1.27, "over_the_bulk's": 0.627, "over_the_bare_film's": 0.667, "quanta_with_the_chemical_potential_shifted_by_eV": {"-0.2": 5.9, "-0.1": 6.27, "+0.1": 6.49, "+0.2": 6.63}, "conductivity_over_the_bulk's_if_all_states_had_one_lifetime": 0.508}, "[001]": {"in_quanta_of_2e2_over_h_per_nm_of_width": 5.99, "per_area_of_the_cross_section_per_fOhm_m2": 0.735, "the_bulk's_per_fOhm_m2": 1.13, "over_the_bulk's": 0.649, "over_the_bare_film's": 0.678, "quanta_with_the_chemical_potential_shifted_by_eV": {"-0.2": 5.39, "-0.1": 5.85, "+0.1": 5.95, "+0.2": 6.03}, "conductivity_over_the_bulk's_if_all_states_had_one_lifetime": 0.508}}, "density_of_states_at_the_chemical_potential_per_eV_and_atom_of_the_conductor": 0.348, "the_bulk's_density_of_states": 0.404, "mean_of_the_two_faces'_work_functions_eV": 4.95, "adsorption_energy_eV_per_atom": -2.35}, "RPBE": {"lengths_scaled_by": 1.0095, "ballistic_conductance_along": {"[011]": {"in_quanta_of_2e2_over_h_per_nm_of_width": 6.37, "per_area_of_the_cross_section_per_fOhm_m2": 0.769, "the_bulk's_per_fOhm_m2": 1.23, "over_the_bulk's": 0.626, "over_the_bare_film's": 0.663, "quanta_with_the_chemical_potential_shifted_by_eV": {"-0.2": 5.75, "-0.1": 6.12, "+0.1": 6.4, "+0.2": 6.65}, "conductivity_over_the_bulk's_if_all_states_had_one_lifetime": 0.509}, "[001]": {"in_quanta_of_2e2_over_h_per_nm_of_width": 5.89, "per_area_of_the_cross_section_per_fOhm_m2": 0.712, "the_bulk's_per_fOhm_m2": 1.1, "over_the_bulk's": 0.648, "over_the_bare_film's": 0.674, "quanta_with_the_chemical_potential_shifted_by_eV": {"-0.2": 5.24, "-0.1": 5.7, "+0.1": 5.86, "+0.2": 6.08}, "conductivity_over_the_bulk's_if_all_states_had_one_lifetime": 0.509}}, "density_of_states_at_the_chemical_potential_per_eV_and_atom_of_the_conductor": 0.38, "the_bulk's_density_of_states": 0.44, "mean_of_the_two_faces'_work_functions_eV": 4.76, "adsorption_energy_eV_per_atom": -2.44}}, "agreement_on_the_conductance_per_area": {"[011]": {"range_across_methods_as_percent_of_their_mean": 3, "it_is": "below the bulk's in every method"}, "[001]": {"range_across_methods_as_percent_of_their_mean": 3, "it_is": "below the bulk's in every method"}}, "inside_the_film": {"about": "In r²SCAN. The shares of the conductance along [011] weigh each state by its projections on the atoms' spheres, which favour d orbitals.", "layers": 3, "spacings_of_the_top_layers_in_the_bulk_and_here_A": [[2.117, 2.247], [2.117, 2.094]], "the_cover": {"atoms_per_nm2": 5.6, "height_over_the_conductor's_highest_atom_A": 1.63, "bonds_within_1.25_times_its_shortest_A": {"Ti": [1.63]}, "percent_of_the_conductance": 0.2}, "percent_of_the_conductance_by_layer_from_the_top": [["Ti2N2", 19.6], ["Ti2N2", 38.0], ["Ti2N2", 42.2]]}, "structure_in_r²SCAN": {"repeat_A": [[2.9943, 2.9943, 0.0], [-2.9943, 2.9943, 0.0]], "currents'_directions": {"[011]": [1.0, 0.0, 0.0], "[001]": [0.707, 0.707, 0.0]}, "atoms_A": [["N", 1.532, 1.572, 7.33], ["Ti", 0.035, 0.075, 7.417], ["N", 0.035, 0.075, 9.37], ["Ti", 1.532, 1.572, 9.544], ["N", 1.532, 1.572, 11.62], ["Ti", 0.035, 0.075, 12.206], ["N", 1.532, 4.567, 7.33], ["Ti", 0.035, 3.07, 7.516], ["N", 0.035, 3.07, 9.509], ["Ti", 1.532, 4.567, 9.544], ["N", 1.532, 4.567, 11.62], ["Ti", 0.035, 3.07, 11.509], ["O", 0.035, 0.075, 13.834]]}, "notes_on_the_results": {"doubts": ["An atom moved by 0.7 Å from the bare film, so this has partly rebuilt itself, and may no longer have the named faces or the crystal's packing."]}, "run_times": ["r²SCAN relaxation of a bulk crystal, in VASP, 2 runs (2 atoms): 19 to 41 s each on 16 vCPUs (AMD EPYC).", "r²SCAN bands of a bulk crystal, in VASP (2 atoms): 343 s on 16 vCPUs (Intel Xeon).", "PBEsol relaxation of a bulk crystal, in VASP, 2 runs (2 atoms): 12 to 13 s each on 16 vCPUs (AMD EPYC, Intel Xeon).", "PBEsol bands of a bulk crystal, in VASP (2 atoms): 87 s on 16 vCPUs (Intel Xeon).", "RPBE relaxation of a bulk crystal, in VASP, 2 runs (2 atoms): 11 to 15 s each on 16 vCPUs (AMD EPYC, Intel Xeon).", "RPBE bands of a bulk crystal, in VASP (2 atoms): 105 s on 16 vCPUs (Intel Xeon).", "PBEsol relaxation of a film, in VASP, 9 runs (6 to 13 atoms): 58 to 1,885 s each on 16 vCPUs (AMD EPYC, Intel Xeon).", "r²SCAN relaxation of a film, in VASP, 2 runs (6 to 13 atoms): 111 to 645 s each on 16 vCPUs (AMD EPYC, Intel Xeon).", "r²SCAN single point of a film, in VASP, 5 runs (6 to 13 atoms): 104 to 322 s each on 16 vCPUs (AMD EPYC).", "r²SCAN bands of a film, in VASP, 2 runs (6 to 13 atoms): 1,125 to 2,976 s each on 16 vCPUs (AMD EPYC, Intel Xeon).", "r²SCAN single point of a bulk crystal, in VASP (2 atoms): 57 s on 16 vCPUs (Intel Xeon).", "PBEsol bands of a film, in VASP, 2 runs (6 to 13 atoms): 553 to 1,607 s each on 16 vCPUs (AMD EPYC).", "PBEsol single point of a bulk crystal, in VASP (2 atoms): 21 s on 16 vCPUs (Intel Xeon).", "RPBE bands of a film, in VASP, 2 runs (6 to 13 atoms): 630 to 1,722 s each on 16 vCPUs (AMD EPYC).", "RPBE single point of a bulk crystal, in VASP (2 atoms): 18 s on 16 vCPUs (Intel Xeon).", "PBEsol relaxation of a film, in VASP, which ended unfinished (13 atoms): 1,547 s on 16 vCPUs (Intel Xeon).", "r²SCAN relaxation of a molecule, in VASP, 2 runs (2 atoms): 24 to 63 s each on 16 vCPUs (AMD EPYC).", "r²SCAN single point of a molecule, in VASP (2 atoms): 34 s on 16 vCPUs (AMD EPYC).", "PBEsol single point of a film, in VASP (6 atoms): 42 s on 16 vCPUs (AMD EPYC).", "PBEsol relaxation of a molecule, in VASP, 2 runs (2 atoms): 14 to 30 s each on 16 vCPUs (AMD EPYC).", "PBEsol single point of a molecule, in VASP (2 atoms): 14 s on 16 vCPUs (AMD EPYC).", "RPBE single point of a film, in VASP (6 atoms): 59 s on 16 vCPUs (AMD EPYC).", "RPBE relaxation of a molecule, in VASP, 2 runs (2 atoms): 17 to 28 s each on 16 vCPUs (AMD EPYC).", "RPBE single point of a molecule, in VASP (2 atoms): 13 s on 16 vCPUs (AMD EPYC)."]}